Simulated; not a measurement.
{"formula": "CuNiF4", "space_group": "Cmmm", "property": "relaxed structure and formation energy", "method": {"name": "r²SCAN+U (U = 2.4 eV on Ni)", "program": "dft", "known_error": "On oxides and halides with a U in our tests, it missed measured formation enthalpies by 0.03 eV per atom and volumes by 1% on average. Its competing phases and elements may have used any of our builds. Put on one zero, their energies agreed within 0.13 meV per atom in nine of ten, but about one magnetic run in fifty ended in another state."}, "notes": ["The hull is built from a list of measured and predicted phases of these elements, in the same method. Most of those were relaxed by a learned potential and then loosely by DFT, which in a few left the potential's cell as it was.", "The energies of the metals with a U, and of O₂, F₂ and Cl₂, each have a shift that is fitted to measured formation enthalpies.", "In our tests on fluorides of Cr and Co, the method favoured the metal's higher valence by about 0.2 eV per metal atom, which bears on the energy above the hull.", "A label such as F1 counts that element's sites, in the structure's order.", "The formation energy is relative to fcc Cu, Ni's fitted energy and F₂'s fitted energy.", "r²SCAN+U can choose the wrong magnetic order, or give one to a crystal that really has none."], "caution": "Some of these results are doubtful; see the notes after them.", "values": {"formation_energy_eV_per_atom": -2.05, "energy_above_hull_meV_per_atom": 28, "band_gap_eV": 0.44, "gap_is_direct": true, "least_direct_gap_eV": 0.44, "density_g_per_cm3": 4.94, "volume_Å3_per_atom": 11.1, "magnetic_order": "ferrimagnetic", "kind_of_order_is_decided_in_this_method": true, "net_moment_μB_per_formula_unit": 1.0, "dimensions_of_bonding": 3, "is_polar": false, "nearest_neighbours_Å": {"Cu–F": 1.9, "Ni–F": 1.96}, "neighbours": {"Cu": "6 F (2 at 1.90 and 4 at 2.07 Å) [CuF₆ octahedron, angles 80 to 100°]", "Ni": "6 F (2 at 1.96 and 4 at 2.04 Å) [NiF₆ octahedron, angles 78 to 102°]", "F1": "1 Cu at 1.90 Å and 2 Ni at 2.04 Å", "F2": "1 Ni at 1.96 Å and 2 Cu at 2.07 Å"}, "shortest_distances_of_other_pairs_Å": {"Cu–Cu": 3.17, "Ni–Ni": 3.17, "Cu–Ni": 3.56}, "lowest_mixture_of_other_formulas": [{"formula": "CuF2", "space_group": "P2_1/c", "share_of_atoms": 0.5, "formation_energy_eV_per_atom": -1.847, "structure_is_from": "the Materials Project"}, {"formula": "NiF2", "space_group": "P4_2/mnm", "share_of_atoms": 0.5, "formation_energy_eV_per_atom": -2.309, "structure_is_from": "the Materials Project"}], "energy_above_that_mixture_meV_per_atom": 28}, "structure": {"cell": {"a": 6.375, "b": 6.592, "c": 3.17}, "sites": [["Cu", "2a", 0, 0, 0], ["Ni", "2c", 0.5, 0, 0.5], ["F", "4g", 0.2981, 0, 0], ["F", "4j", 0, 0.2029, 0.5]], "relaxed_in": "r²SCAN+U (U = 2.4 eV on Ni)", "before_relaxation": {"source": "a calculated one from the Open Quantum Materials Database", "space_group": "P2/m", "cell": {"a": 4.43, "b": 3.041, "c": 4.644, "beta": 90.3}, "sites": [["Cu", "1a", 0, 0, 0], ["Ni", "1h", 0.5, 0.5, 0.5], ["F", "2m", 0.2641, 0, 0.6561], ["F", "2n", 0.2439, 0.5, 0.1642]]}}, "notes_on_the_results": {"notes": ["DFT reaches this structure both by itself and after a learned potential has taken the relaxation's first steps. No distortion of lower symmetry was looked for, except any that an order of spins or orbitals brings, so the crystal may be unstable against one.", "The crystal's relaxation began in space group P2/m with 6 atoms in the primitive cell, and ended within 0.03 Å of the higher symmetry of space group Cmmm.", "Through its 6 F, Cu shares edges with 2 Cu, and corners with 8 Ni. Through its 6 F, Ni shares edges with 2 Ni, and corners with 8 Cu.", "Another structure of this formula, one built by analogy with a form of LiCoF₄, in space group P2_1/c, lies 21 meV per atom below the crystal. That structure has a formation energy of −2.071 eV per atom and 11.2 Å³ per atom, and is listed with 12 atoms in its primitive cell. On its own mesh of k-points, that structure's gap is 1.3 eV in r²SCAN+U (a full calculation may find another magnetic order, and a gap that differs by about 1 eV).", "Occupations of the d shells' natural orbitals, out of 1 for each spin, with U = 2.4 eV on Ni: Ni, majority 1.00 × 4, 0.99 and minority 1.00 × 3, 0.11, 0.09.", "The electrons with a U may settle in several states, and this is the lowest that a search found in this cell.", "The band gap is direct, at the zone-boundary point k = (0, 1, 0). Both edges of the gap belong to the majority spin. The valence bands are as high at Γ, to within 0.01 eV. Here k is in the reciprocal axes of the conventional cell.", "The crystal has moments on Cu, which has no U, and in our tests on such compounds the gap in r²SCAN+U was typically a third of HSE06's."]}, "run_times": {"relaxation_and_ground_state": ["The learned potential PET-OMat, first guess at the structure, which DFT may not use (6 atoms): 10 s on 4 vCPUs (AMD EPYC).", "r²SCAN+U single point, 22 runs: from 7 s (6 atoms, 280 k-points, light settings) to 27 s (12 atoms, 150 k-points, spin-polarised, light settings) on 4 vCPUs (AMD EPYC), summing to 5.7 min.", "r²SCAN+U single point, 3 runs (spin-polarised, light settings): from 11 s (12 atoms, 147 k-points) to 31 s (24 atoms, 90 k-points) on 16 vCPUs (AMD EPYC), summing to 68 s.", "r²SCAN+U search for the lowest filling of the orbitals, 3 runs (6 atoms, 48 k-points, spin-polarised, light settings): 7 to 15 s each on 4 vCPUs (AMD EPYC), summing to 36 s.", "r²SCAN+U relaxation, 4 runs (6 atoms, spin-polarised): from 10 s (512 k-points, 2 steps) to 15 s (280 k-points, 7 steps) on 16 vCPUs (AMD EPYC), summing to 52 s.", "r²SCAN+U relaxation (6 atoms, 144 k-points, spin-polarised, 6 steps): 22 s on 4 vCPUs (AMD EPYC).", "r²SCAN+U single point with band energies (6 atoms, 560 k-points, bands at 488 k-points, spin-polarised): 14 s on 16 vCPUs (AMD EPYC).", "r²SCAN+U single point with band energies, 2 runs (6 atoms, 560 k-points, spin-polarised): 19 s (bands at 19 k-points) and 21 s (bands at 59 k-points) on 4 vCPUs (AMD EPYC).", "Together these used 66 vCPU-minutes."]}}